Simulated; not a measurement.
{"formula": "BaW2TeO9", "space_group": "P2_1", "property": "point defect", "of": {"defect": "Sb on Te's site"}, "method": {"name": "r²SCAN supercell at one k-point, searched from several starting structures in PBEsol, corrected for its size, and set against HSE06's band edges", "program": "VASP 6.6.1, with our DFT code for the band edges and the permittivity, and pydefect 0.10.1 for the correction"}, "notes": ["Charges from +1 to −1 were calculated, in a supercell of 104 atoms whose images lie 11.6 Å apart. There, at one mean-value k-point, away from Γ, VASP relaxed nine defect structures with PBEsol, and then, with r²SCAN, the best at each charge that the defect held. A relaxation stops, often at its first step in the second functional, once it is predicted to gain under 4 meV more in the first or 8 meV in the second, and that gain is counted. One that runs out of steps may have up to 50 meV left. The size correction (after Kumagai and Oba) uses a static permittivity of 13 to 23 by axis.", "Only the nearest neighbours are listed, so longer bonds may be left out. In such a compound of W, HSE06's gap may be too wide as well as too narrow, and the levels' depths err with it. The edges' error also passes into the formation energies of charged states, and of those with a shallow or localised carrier.", "The remaining notes are on the crystal's structure and ground state.", "A real form can lie above another if it is made at high pressure or temperature. DFT can also misrank two forms, as r²SCAN puts rutile above anatase, and hcp Co above bcc.", "In a wide-gap oxide of Ti, V, Nb, Ta, Mo or W, the gap in r²SCAN is typically 0 to 15% below the measured edge of absorption, by our tests."], "caution": "Some of these results are doubtful; see the notes after them.", "values": {"host_band_gap_eV": 4.61, "stable_charges": [1, -1], "further_charges_may_be_stable": true, "transition_levels": [{"charges": "+1/-1", "above_valence_band_eV": 1.72, "below_conduction_band_eV": 2.89}], "formation_energy_with_fermi_level_at_valence_band_top_eV": {"+1": -0.21, "-1": 3.23}, "formation_energy_with_fermi_level_in_mid_gap_eV": 0.92, "growth_for_these_energies": {"favours_the_defect": "most", "chemical_potentials_from_elements_at_0_K_eV": {"Sb": -1.37, "Te": 0.0}, "in_equilibrium_with": ["elemental Te", "solid TeO₂ from the Materials Project", "solid WO₃ from the Materials Project", "solid BaWO₄ from the Materials Project", "solid BaSb₂O₆ from the Materials Project"]}}, "structure": {"cell": {"a": 5.518, "b": 7.471, "c": 8.914, "beta": 90.38}, "sites": [["Ba", "2a", 0.2339, 0, 0.4372], ["W", "2a", 0.2797, 0.5201, 0.2638], ["W", "2a", 0.2777, 0.6985, 0.8243], ["Te", "2a", 0.1231, 0.2588, 0.9134], ["O", "2a", 0.0117, 0.144, 0.7037], ["O", "2a", 0.0399, 0.4813, 0.8289], ["O", "2a", 0.0494, 0.3413, 0.1254], ["O", "2a", 0.2074, 0.6779, 0.0564], ["O", "2a", 0.2123, 0.7195, 0.6314], ["O", "2a", 0.2692, 0.3719, 0.416], ["O", "2a", 0.4668, 0.9047, 0.8562], ["O", "2a", 0.4826, 0.0463, 0.1712], ["O", "2a", 0.478, 0.6844, 0.3334]], "relaxed_in": "r²SCAN", "starting_structure": "a measured one from the Crystallography Open Database"}, "ground_state": {"method": "r²SCAN", "program": "our DFT code", "energy_above_hull_meV_per_atom": 8, "magnetic_order": "none"}, "notes_on_the_results": {"notes": ["Aligned by the mean electrostatic potential, HSE06's valence-band top lies 0.60 eV below r²SCAN's, and its conduction-band bottom 0.42 eV above r²SCAN's, whose gap is 3.59 eV with the supercell's settings. These values leave out spin–orbit coupling, which narrows the ground state's gap by 0.08 eV. Unless it is said below, a deep level stays put while those edges move, so its depth changes by that edge's shift.", "The level (+1/−1) takes more than one electron at once, but there the charge 0 lies 0.10 eV higher with its hole self-trapped (and its self-interaction taken out), so near that a negative U isn't shown.", "At a charge of −1, it has 4 O at 2.00 to 2.29 Å, where Te had 4 O at 1.88 to 2.14 Å. At a charge of +1, it has 5 O at 1.89 to 2.01 Å, where Te had 4 O at 1.88 to 2.14 Å, and lies 0.3 Å off the site, and one O atom has moved 1.2 Å towards the defect's site.", "The following capture's numbers are only for information, and aren't settled, since one of its two states is never stable. At a charge of 0 the defect can capture an electron from the conduction-band bottom, which frees 2.99 eV. The atoms then move, by 4.0 amu^½ Å in mass-weighted distance, and give 1.10 eV to phonons, so the emission peaks at 1.90 eV. Of that relaxation, 0.33 eV is the correction for the cell's size, mostly for the ions' polarisation beyond it. The motion and its forces are only those within the cell. By the forces that set off that motion, the phonons' mean energy is 62 meV, and so the Huang–Rhys factor is 18. That makes the band 0.61 eV wide at half its height in the cold, and 0.67 eV at 300 K. The two states' parabolas cross 0.82 eV up, which is the classical barrier to capture without light. Any error in HSE06's gap passes into these energies. This capture is at the level (0/−1), 1.62 eV above the valence-band top and 2.99 eV below the conduction-band bottom. That isn't among the levels above, since the state at a charge of 0 misses being stable by 0.10 eV where it comes nearest. In that state the hole traps itself. 35% of its orbital is on one Sb, with 41% in all on three O nearby. The Sb's 4 bonds to O, of 2.00 to 2.29 Å, shorten by between 0.06 and 0.21 Å. The Sb moves 0.21 Å relative to those neighbours.", "With the Fermi level at the valence-band top, the formation energy is 1.60 eV at a charge of 0. By these runs that charge is never stable.", "O₂ is taken as no richer than at 1000 K and 1 bar, and all else is at 0 K. With the Fermi level less than 0.21 eV above the valence-band top, or less than 1.39 eV below the conduction-band bottom, its energy is below zero, so it would form until it had pushed the Fermi level back.", "The remaining notes are on the crystal's structure and ground state.", "The crystal lies 8 meV per atom above another structure of this formula, in space group Pnma."], "on_the_method": {"known_error": "Twenty donors' levels were 0.15 eV from measured ones on average, but the seven deeper than 0.1 eV were 0.4 off and the worst 1.4; formation energies were 0.5 eV off for Schottky and Frenkel pairs, nearly all in halides, and a like calculation of neutral oxygen vacancies was 0.8 eV off."}}, "run_times": {"this_property": ["Our DFT code, HSE06 single point with band energies (26 atoms, 16 k-points, bands at 5 k-points): 3.2 min on 16 vCPUs (AMD EPYC).", "Our DFT code, r²SCAN single point with band energies (26 atoms, 48 k-points, bands at 4 k-points): 15 s on 16 vCPUs (AMD EPYC).", "Our DFT code, r²SCAN DFPT Γ-point phonons, permittivity and Born charges with their ground state (26 atoms, 24 k-points, further k-points of its own for the field's response): 88 s on 16 vCPUs (AMD EPYC).", "pydefect, finite-size charge corrections, 15 runs: 2 to 5 s each on 4 vCPUs (AMD EPYC), summing to 45 s.", "Its runs, timed or not, include those on the perfect crystal, and any on an element, but not those behind its hull of competing phases."]}}